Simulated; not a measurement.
{"series": "N2H4* → NH2NH* + H* on Ru(0001)", "what_changes": "the layer that covers the face", "about": "These values are gathered from the members' own records, and the series may have further members that aren't given here. A pair of members is compared in the methods that have both. The methods disagree on it if two put it in opposite orders, each by more than any stated margin, and it's otherwise too close to tell if one is within that margin. Signs are counted likewise. A percentage is null where the mean size is within the margin. Agreement between methods doesn't show that they're right.", "quantities": [{"quantity": "the top above the free molecule, in eV", "methods_and_checks": ["Plane-wave PAW DFT. rev-vdW-DF2 made the structures and vibrations, from starts that learned potentials proposed, and r²SCAN+rVV10, optB88-vdW and RPBE are single points on those structures. optB88-vdW is close kin to rev-vdW-DF2, so their agreement shows little. RPBE has no dispersion, so it binds large fragments too weakly, to the slab and to each other. A star marks what is adsorbed. Energies are electronic, with no zero-point energy unless they say so. PET-MAD ran with D3 dispersion. A covered cell keeps its whole layer, and no barrier to getting through that is counted. Against 15 barriers of small molecules on Ru, Rh, Ir and NiAl, derived from measurements (three are those of functionals that match molecular beams, one of them RPBE), the mean absolute error was 0.41 eV (46% of the mean size) in rev-vdW-DF2, 0.50 (55%) in r²SCAN+rVV10, 0.35 (39%) in optB88-vdW and 0.16 (18%) in RPBE. On average rev-vdW-DF2 put the 7 from the gas 0.56 eV (77%) too low, the 5 splittings on the surface 0.29 eV (31%) too low and the 3 recombinations 0.28 eV (22%) too high. In rev-vdW-DF2, 29 differences between them of over 0.2 eV (0.87 on average) were 58% off, and 86% had the right sign. So rev-vdW-DF2 missed our pass mark (0.2 eV and 25%, with differences under 50% off and 85% right in sign). RPBE met it. Trends between faces are barely tested. No measured case had a halogen, a precursor or a large ligand, or was on Mo or a silicide. That check is of clean faces. Among spectators only two values were checked, water's binding among O on Ru and CO's barrier to burning among O on Rh (with 0.44 of a layer, against the measured 0.5), and the mean absolute error was 0.18 eV (20% of the mean size) in rev-vdW-DF2, 0.33 (37%) in r²SCAN+rVV10, 0.18 (21%) in optB88-vdW and 0.27 (30%) in RPBE. These are too few for a pass."], "members": [{"member": "none", "rev-vdW-DF2": -0.87, "r²SCAN+rVV10": -0.98, "optB88-vdW": -0.78, "RPBE": 0.13}, {"member": "cymene*, 1 in the cell, or 0.6 a nm² (cymene is p-cymene, C10H14)", "note": "Its own record lists doubts.", "rev-vdW-DF2": -0.62, "r²SCAN+rVV10": -0.7, "optB88-vdW": -0.56, "RPBE": 0.3}, {"member": "(Cp)*, 2 in the cell, or 1.3 a nm² (Cp is cyclopentadienyl, C5H5)", "note": "Its own record lists doubts.", "rev-vdW-DF2": -0.54, "r²SCAN+rVV10": -0.65, "optB88-vdW": -0.45, "RPBE": 0.43}, {"member": "(EtCp)*, 2 in the cell, or 1.3 a nm² (EtCp is ethylcyclopentadienyl, C7H9)", "note": "Its own record lists doubts.", "rev-vdW-DF2": -0.58, "r²SCAN+rVV10": -0.68, "optB88-vdW": -0.52, "RPBE": 0.55}, {"member": "PhEt*, 2 in the cell, or 1.3 a nm² (PhEt is ethylbenzene, C8H10)", "note": "Its own record lists doubts.", "rev-vdW-DF2": -0.49, "r²SCAN+rVV10": -0.6, "optB88-vdW": -0.42, "RPBE": 0.7}, {"member": "chd*, 2 in the cell, or 1.3 a nm² (chd is 1,3-cyclohexadiene, C6H8)", "note": "Its own record lists doubts.", "rev-vdW-DF2": -0.6, "r²SCAN+rVV10": -0.69, "optB88-vdW": -0.53, "RPBE": 0.43}, {"member": "cod*, 2 in the cell, or 1.3 a nm² (cod is 1,5-cyclooctadiene, C8H12)", "note": "Its own record lists doubts.", "rev-vdW-DF2": -0.53, "r²SCAN+rVV10": -0.6, "optB88-vdW": -0.38, "RPBE": 0.47}, {"member": "dmbd*, 2 in the cell, or 1.3 a nm² (dmbd is 2,3-dimethylbutadiene, C6H10)", "note": "Its own record lists doubts.", "rev-vdW-DF2": -0.62, "r²SCAN+rVV10": -0.69, "optB88-vdW": -0.46, "RPBE": 0.44}, {"member": "dmpd*, 2 in the cell, or 1.3 a nm² (dmpd is 2,4-dimethylpentadienyl, C7H11)", "note": "Its own record lists doubts.", "rev-vdW-DF2": -0.61, "r²SCAN+rVV10": -0.71, "optB88-vdW": -0.52, "RPBE": 0.42}, {"member": "hfac*, 2 in the cell, or 1.3 a nm² (hfac is hexafluoroacetylacetonate, C5HO2F6)", "note": "Its own record lists doubts.", "rev-vdW-DF2": -1.29, "r²SCAN+rVV10": -1.38, "optB88-vdW": -1.25, "RPBE": -0.18}, {"member": "(Cp)*, 3 in the cell, or 1.9 a nm² (Cp is cyclopentadienyl, C5H5)", "note": "Its own record lists doubts.", "rev-vdW-DF2": -0.46, "r²SCAN+rVV10": -0.58, "optB88-vdW": -0.38, "RPBE": 0.62}, {"member": "(EtCp)*, 3 in the cell, or 1.9 a nm² (EtCp is ethylcyclopentadienyl, C7H9)", "note": "Its own record lists doubts.", "rev-vdW-DF2": -0.31, "r²SCAN+rVV10": -0.43, "optB88-vdW": -0.25, "RPBE": 1.14}, {"member": "(MeCp)*, 3 in the cell, or 1.9 a nm² (MeCp is methylcyclopentadienyl, C6H7)", "note": "Its own record lists doubts.", "rev-vdW-DF2": -0.48, "r²SCAN+rVV10": -0.57, "optB88-vdW": -0.4, "RPBE": 0.56}, {"member": "acac*, 3 in the cell, or 1.9 a nm² (acac is acetylacetonate, C5H7O2)", "note": "Its own record lists doubts.", "rev-vdW-DF2": -0.84, "r²SCAN+rVV10": -0.92, "optB88-vdW": -0.79, "RPBE": 0.5}, {"member": "chd*, 3 in the cell, or 1.9 a nm² (chd is 1,3-cyclohexadiene, C6H8)", "note": "Its own record lists doubts.", "rev-vdW-DF2": -0.5, "r²SCAN+rVV10": -0.44, "optB88-vdW": -0.5, "RPBE": 0.58}, {"member": "CH2CHCHCH2*, 2 in the cell, or 2.0 a nm²", "note": "Its own record lists doubts.", "rev-vdW-DF2": -0.41, "r²SCAN+rVV10": -0.51, "optB88-vdW": -0.4, "RPBE": 0.63}, {"member": "tmm*, 2 in the cell, or 2.0 a nm² (tmm is trimethylenemethane, C4H6)", "note": "Its own record lists doubts.", "rev-vdW-DF2": -0.62, "r²SCAN+rVV10": -0.75, "optB88-vdW": -0.53, "RPBE": 0.57}, {"member": "acac*, 4 in the cell, or 2.5 a nm² (acac is acetylacetonate, C5H7O2)", "note": "Its own record lists doubts.", "rev-vdW-DF2": -1.07, "r²SCAN+rVV10": -1.12, "optB88-vdW": -1.03, "RPBE": 0.04}, {"member": "CH2CHCH2*, 3 in the cell, or 2.9 a nm²", "note": "Its own record lists doubts.", "rev-vdW-DF2": -0.41, "r²SCAN+rVV10": -0.52, "optB88-vdW": -0.33, "RPBE": 0.79}, {"member": "PF3*, 3 in the cell, or 2.9 a nm²", "note": "Its own record lists doubts.", "rev-vdW-DF2": -1.03, "r²SCAN+rVV10": -1.12, "optB88-vdW": -0.96, "RPBE": 0.09}, {"member": "tmm*, 3 in the cell, or 2.9 a nm² (tmm is trimethylenemethane, C4H6)", "note": "Its own record lists doubts.", "rev-vdW-DF2": 0.07, "r²SCAN+rVV10": -0.14, "optB88-vdW": 0.17, "RPBE": 1.58}, {"member": "Me-amd*, 5 in the cell, or 3.1 a nm² (Me-amd is N,N'-dimethylacetamidinate, C4H9N2)", "note": "Its own record lists doubts.", "rev-vdW-DF2": 0.08, "r²SCAN+rVV10": -0.04, "optB88-vdW": 0.13, "RPBE": 1.53}, {"member": "C2H5*, 6 in the cell, or 5.9 a nm²", "note": "Its own record lists doubts.", "rev-vdW-DF2": 0.05, "r²SCAN+rVV10": -0.06, "optB88-vdW": 0.11, "RPBE": 1.3}, {"member": "CH3*, 6 in the cell, or 5.9 a nm²", "note": "Its own record lists doubts.", "rev-vdW-DF2": -0.47, "r²SCAN+rVV10": -0.56, "optB88-vdW": -0.51, "RPBE": 0.54}, {"member": "Cl*, 6 in the cell, or 5.9 a nm²", "note": "Its own record lists doubts.", "rev-vdW-DF2": -0.64, "r²SCAN+rVV10": -0.76, "optB88-vdW": -0.63, "RPBE": 0.43}, {"member": "NH*, 6 in the cell, or 5.9 a nm²", "note": "Its own record lists doubts.", "rev-vdW-DF2": -0.59, "r²SCAN+rVV10": -0.64, "optB88-vdW": -0.49, "RPBE": 0.46}, {"member": "O*, 6 in the cell, or 5.9 a nm²", "note": "Its own record lists doubts.", "rev-vdW-DF2": -0.79, "r²SCAN+rVV10": -0.85, "optB88-vdW": -0.69, "RPBE": 0.25}, {"member": "CO*, 10 in the cell, or 9.8 a nm²", "note": "Its own record lists doubts.", "rev-vdW-DF2": -1.12, "r²SCAN+rVV10": -1.29, "optB88-vdW": -0.99, "RPBE": 0.45}, {"member": "NH*, 10 in the cell, or 9.8 a nm²", "note": "Its own record lists doubts. ", "rev-vdW-DF2": 0.37, "r²SCAN+rVV10": 0.25, "optB88-vdW": 0.39, "RPBE": 1.41}, {"member": "F*, 12 in the cell, or 11.8 a nm²", "note": "Its own record lists doubts.", "rev-vdW-DF2": -0.78, "r²SCAN+rVV10": -0.77, "optB88-vdW": -0.68, "RPBE": 0.56}, {"member": "O*, 12 in the cell, or 11.8 a nm²", "note": "Its own record lists doubts.", "rev-vdW-DF2": 0.06, "r²SCAN+rVV10": -0.04, "optB88-vdW": 0.1, "RPBE": 1.0}], "agreement": {"margin": 0.05, "all methods but RPBE": {"on_each_member's_sign": {"agree": 27, "disagree": 2, "too_close_to_tell": 2}, "on_each_pair's_order": {"agree": 368, "disagree": 10, "too_close_to_tell": 87}}, "all methods": {"on_each_member's_sign": {"agree": 2, "disagree": 26, "too_close_to_tell": 3}, "on_each_pair's_order": {"agree": 320, "disagree": 43, "too_close_to_tell": 102}}, "r²SCAN+rVV10 against rev-vdW-DF2": {"on_each_member's_sign": {"agree": 27, "disagree": 1, "too_close_to_tell": 3}, "on_each_pair's_order": {"agree": 390, "disagree": 2, "too_close_to_tell": 73}, "mean_difference": -0.0935, "mean_absolute_difference_as_percent_of_the_mean_size": 17.0, "mean_absolute_difference_in_changes_between_members_as_percent_of_their_mean_size": 11.5}, "optB88-vdW against rev-vdW-DF2": {"on_each_member's_sign": {"agree": 30, "disagree": 0, "too_close_to_tell": 1}, "on_each_pair's_order": {"agree": 379, "disagree": 2, "too_close_to_tell": 84}, "mean_difference": 0.0681, "mean_absolute_difference_as_percent_of_the_mean_size": 12.2, "mean_absolute_difference_in_changes_between_members_as_percent_of_their_mean_size": 11.6}, "RPBE against rev-vdW-DF2": {"on_each_member's_sign": {"agree": 5, "disagree": 24, "too_close_to_tell": 2}, "on_each_pair's_order": {"agree": 345, "disagree": 24, "too_close_to_tell": 96}, "mean_difference": 1.14, "mean_absolute_difference_as_percent_of_the_mean_size": 197.5, "mean_absolute_difference_in_changes_between_members_as_percent_of_their_mean_size": 44.9}}}]}